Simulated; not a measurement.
{"formula": "Th3P4", "space_group": "I-43d", "property": "Seebeck coefficient against doping and temperature", "of": {"carriers": "holes"}, "method": {"name": "Boltzmann equation at a constant relaxation time, on r²SCAN's bands with spin–orbit coupling", "program": "The DFT code and BoltzTraP2 26.3.1", "known_error": "In our tests on 18 doped crystals with gaps under 1 eV in r²SCAN, it missed 76 measured coefficients by 24 μV/K in the median, and nine in ten by under 100."}, "notes": ["BoltzTraP2 interpolated the bands from 99 k-points that symmetry leaves distinct, and misses further points near the edges by about 2 meV.", "The undoped values hang on the gap, and the coefficient above all on the assumption that electrons and holes have the same relaxation time. At 300 K they hold only for a perfect crystal, since a real one's defects can outnumber so few carriers.", "Each mass is that of one parabolic band with as many holes and the same conductivity or Seebeck coefficient. Those are of the holes alone, and count the undoped crystal's own among them.", "While one sign of carrier conducts, the coefficient depends on how the relaxation time changes with energy, and not on its length. The second set of values has scattering in proportion to the density of states, which in doped crystals missed measurements by more, nearly always falling short, and sometimes had the wrong sign.", "Doping only moves the Fermi level in the static crystal's bands, which is crude at 10²¹ per cm³. Phonon drag and polarons are left out, and whether the crystal can be so doped or so heated isn't calculated.", "The remaining notes are on the crystal's structure and ground state.", "With spin–orbit coupling a gap in r²SCAN is usually too narrow, so it needn't be nearer the real one than the gap without."], "caution": "Some of these results are doubtful; see the notes after them.", "values": {"net_doping_per_cm3": [1e+18, 1e+19, 1e+20, 1e+21], "seebeck_coefficient_microvolt_per_K": {"300 K": [602, 405, 220, 84], "600 K": [28, 453, 320, 147], "900 K": [-58, 53, 337, 184]}, "seebeck_coefficient_with_scattering_by_density_of_states_microvolt_per_K": {"300 K": [518, 322, 140, 39], "600 K": [-355, 71, 238, 95], "900 K": [-247, -245, 82, 137]}, "conductivity_over_relaxation_time_1e18_per_ohm_m_s": {"300 K": [0.042, 0.42, 4.0, 29], "600 K": [0.15, 0.34, 3.1, 26], "900 K": [1.1, 1.0, 2.7, 23]}, "undoped_seebeck_coefficient_microvolt_per_K": {"300 K": -170, "600 K": -105, "900 K": -69}, "undoped_seebeck_coefficient_with_scattering_by_density_of_states_microvolt_per_K": {"300 K": -672, "600 K": -363, "900 K": -246}, "undoped_conductivity_over_relaxation_time_1e18_per_ohm_m_s": {"300 K": 0.00091, "600 K": 0.16, "900 K": 1.1}, "undoped_carriers_of_each_sign_per_cm3": {"300 K": 7600000000000000.0, "600 K": 1.6e+18, "900 K": 1.3e+19}, "fermi_level_below_the_valence_band_top_eV": {"300 K": [-0.11, -0.05, 0.01, 0.12], "600 K": [-0.26, -0.18, -0.06, 0.09], "900 K": [-0.3, -0.28, -0.15, 0.06]}, "conductivity_mass_in_electron_masses": {"300 K": [0.67, 0.67, 0.71, 0.98], "600 K": [0.9, 0.9, 0.92, 1.1], "900 K": [1.1, 1.1, 1.1, 1.2]}, "seebeck_mass_in_electron_masses": {"300 K": [2.3, 2.3, 2.4, 2.9], "600 K": [2.7, 2.7, 2.8, 3.0], "900 K": [2.8, 2.8, 2.8, 2.8]}, "highest_power_factor_over_relaxation_time_1e10_W_per_m_K2_s": {"300 K": 23, "600 K": 56, "900 K": 80}, "doping_at_that_power_factor_per_cm3": {"300 K": 4e+20, "600 K": 9e+20, "900 K": 1e+21}, "seebeck_coefficient_at_that_power_factor_microvolt_per_K": {"300 K": 132, "600 K": 152, "900 K": 184}, "gap_of_these_bands_eV": 0.43}, "structure": {"cell": {"a": 8.674}, "sites": [["Th", "12a", 0.375, 0, 0.25], ["P", "16c", 0.078, 0.078, 0.078]], "relaxed_in": "r²SCAN", "starting_structure": "a measured one from the Crystallography Open Database"}, "ground_state": {"method": "r²SCAN", "program": "dft", "energy_above_hull_meV_per_atom": 0, "magnetic_order": "none"}, "notes_on_the_results": {"notes": ["The undoped crystal's own electrons and holes change the coefficient by 10 μV/K or more up to 10¹⁹ per cm³ at 600 K and up to 10²⁰ at 900 K, and the second set's often at heavier doping and lower temperature too. Those values, of which some even have their sign reversed, hang on the gap, and on giving electrons and holes the same relaxation time. r²SCAN usually makes a gap too narrow. HSE06 gives these bands a gap of 0.55 eV.", "The bands have a gap of 0.43 eV, against a gap of 0.53 eV without spin–orbit coupling. r²SCAN puts empty f bands too low and filled ones too high, so these results would be unreliable if the narrow f bands of Th lay near a band edge, which this calculation doesn't tell.", "Within 0.3 eV of their top, the valence bands have maxima at a point near k = (0.37, 0, 0) (6 valleys), at H (one valley, shared by 3 bands, 0.12 eV lower) and at Γ (one valley, in one spin–orbit branch, 0.14 eV lower). Here k is in the reciprocal axes of the conventional cell. Valleys with a barrier of under 15 meV between them count as one. Where the coupling parts the spins, a valley that is named for a point may lie beside it.", "The highest power factor is sought among the dopings of 10¹⁷ to 10²¹ per cm³ that give the coefficient the carriers' own sign, and leave the Fermi level within 0.5 eV of the gap. At 900 K it is still rising at one of those limits.", "The remaining notes are on the crystal's structure and ground state.", "At its size, the gap in r²SCAN is typically 20 to 40% too narrow, by our tests, and can be under half the real one."]}, "run_times": {"this_property": ["r²SCAN+SOC single point with band energies, 3 runs (14 atoms, 4×4×4 k-mesh): from 24 s (bands at 10 k-points) to 34 s (bands at 56 k-points) on 16 vCPUs, summing to 90 s.", "BoltzTraP2, band interpolation and Boltzmann transport (14 atoms, 30 bands, 99 irreducible k-points): 8 s on 4 vCPUs (AMD EPYC).", "BoltzTraP2, band interpolation and search for valleys (14 atoms, 30 bands, 99 irreducible k-points): 4 s on 4 vCPUs (AMD EPYC).", "Together these used 25 vCPU-minutes."]}}